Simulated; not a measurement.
{"formula": "VCrPt2", "space_group": "Cmmm", "property": "electric field gradients and quadrupole couplings", "method": {"name": "r²SCAN", "program": "dft", "known_error": "These runs use the DFT code's usual PAW data, as the ground state did."}, "notes": ["The gradients are for atoms at rest. Vzz is the tensor's principal value of largest size. A coupling is the size of eQVzz/h, for the isotope's tabulated quadrupole moment Q (Stone, IAEA, INDC(NDS)-0833, 2021).", "Spin–orbit coupling is left out, which can move the gradients at and beside Pt. In our tests it moved some heavy elements' by next to nothing, and Bi's in Bi₂Se₃ by over half.", "We haven't compared a gradient at Pt with measurement, so the known error doesn't cover it.", "The gradients are those of the magnetic state, whose order, uneven filling of the orbitals or slight distortion can give a site a gradient or an asymmetry that the structure's symmetry forbids. Where it makes a site's atoms differ, the largest is given. An NQR line leaves out the hyperfine field of that order, which would split it.", "The remaining notes are on the crystal's structure and ground state.", "r²SCAN puts the magnetic metals Cr, Fe and Co too low in energy beside many of their compounds, so one that has been made can seem unstable, most of all where that element is among its competing phases.", "r²SCAN can give a metal moments that are too large, or that the real one lacks, and can choose the wrong order."], "caution": "Some of these results are doubtful; see the notes after them.", "structure": {"cell": {"a": 5.461, "b": 7.689, "c": 2.73}, "sites": [["V", "2a", 0, 0, 0], ["Cr", "2b", 0.5, 0, 0], ["Pt", "4f", 0.25, 0.25, 0.5]], "relaxed_in": "r²SCAN", "starting_structure": "a calculated one from the Alexandria database"}, "values": {"sites": {"V": {"Vzz_1e21_V_per_m2": -0.35, "asymmetry": 0.74, "isotope": "51V", "quadrupole_coupling_size_MHz": 0.443, "highest_NQR_line_MHz": 0.089}, "Cr": {"Vzz_1e21_V_per_m2": 0.73, "asymmetry": 0.68, "isotope": "53Cr", "quadrupole_coupling_size_MHz": 2.66, "highest_NQR_line_MHz": 1.43}, "Pt": {"Vzz_1e21_V_per_m2": 3.54, "asymmetry": 0.04, "Vzz_axis": "at 38° to its shortest bond (to V)"}}}, "ground_state": {"method": "r²SCAN", "program": "dft", "energy_above_hull_meV_per_atom": 52, "magnetic_order": "antiferromagnetic"}, "notes_on_the_results": {"notes": ["Among the atoms of Pt, Vzz lies along 2 different directions.", "By Löwdin's projections in the DFT code, Pt's d orbitals hold 8.91 electrons, and dxy + dx²−y² − (dxz + dyz)/2 − dz² is −0.03, with z along the axis of Vzz. These counts move charge from anions to cations, so they compare only between sites with like neighbours, and to about 0.03 electron. A positive imbalance makes Vzz more positive, but uneven p orbitals, which aren't counted, often outweigh it.", "The gradient at Pt is what is left of large parts that cancel.", "At V and Cr, a coarser mesh of k-points may change the gradient by up to a quarter, or by 0.04 × 10²¹ V/m² where it is small."]}, "run_times": {"this_property": ["r²SCAN single point with electric field gradients (8 atoms, 15×15×15 k-mesh, spin-polarised): 2.3 min on 16 vCPUs (Intel Xeon).", "r²SCAN single point with electric field gradients on a coarser k-mesh as a check (8 atoms, 12×12×12 k-mesh, spin-polarised): 1.7 min on 16 vCPUs (Intel Xeon).", "r²SCAN single point (8 atoms, 9×9×9 k-mesh, spin-polarised): 2.8 min on 16 vCPUs (Intel Xeon).", "Together these used 1.8 vCPU-hours."]}}